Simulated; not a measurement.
{"formula": "BaSbF6", "space_group": "C2/m", "property": "altermagnetism and spin splitting", "method": {"name": "r²SCAN", "program": "dft", "known_error": "Its classing of a given order agreed with a second analysis for all 137 antiferromagnets in our tests, so it is as sure as the calculated order and structure."}, "notes": ["The values leave out spin–orbit coupling.", "The remaining notes are on the crystal's structure and ground state.", "r²SCAN can choose the wrong magnetic order, or give one to a crystal that really has none."], "caution": "The crystal's structure or ground state is in some doubt; see the notes after the results.", "structure": {"cell": {"a": 11.282, "b": 6.553, "c": 6.517, "beta": 125.19}, "sites": [["Ba", "2a", 0, 0, 0], ["Sb", "2d", 0, 0.5, 0.5], ["F", "4i", 0.2805, 0, 0.2466], ["F", "8j", 0.0171, 0.2802, 0.2975]], "relaxed_in": "r²SCAN", "starting_structure": "a calculated one from the Alexandria database"}, "values": {"is_altermagnet": false, "largest_spin_moment_within_a_sphere_μB": 0.17}, "ground_state": {"method": "r²SCAN", "program": "dft", "energy_above_hull_meV_per_atom": 193, "magnetic_order": "antiferromagnetic"}, "notes_on_the_results": {"notes": ["In the calculated order, spins are parallel out to 2.88 Å, and opposed in half of the F1–F2 pairs at 3.67 Å and in half of the F2–F2 pairs at 3.67 Å. An element's sites are numbered as they come in the structure. The real crystal's pattern can be another.", "It isn't an altermagnet, since a translation takes one spin's atoms to the other's, which makes the two spins' bands the same at every k-point. None of the orders that were searched is one.", "The remaining notes are on the crystal's structure and ground state.", "Where a spin is spread over several atoms, as here, the gap in r²SCAN was typically about half of HSE06's in our tests.", "By the formula's charges, its Sb has a partly filled s shell, so in the real crystal those ions may split into two valences, and have no moments. In our tests the lowest forms of BaBiO₃, SrBiO₃ and BiO₂ had two Bi sites and no moments."]}}